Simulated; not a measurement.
{"formula": "Sc4MgRuGa2", "space_group": "R-3m", "property": "relaxed structure and formation energy", "method": {"name": "r²SCAN", "program": "dft", "known_error": "On alloys and other crystals with few anions or none in our tests, it missed measured formation enthalpies by 0.05 eV per atom and volumes by 1.5% on average. Its competing phases and elements may have used any of our builds. Put on one zero, their energies agreed within 0.13 meV per atom in nine of ten, but about one magnetic run in fifty ended in another state."}, "notes": ["A learned potential took the relaxation's first steps, and DFT finished it. No distortion of lower symmetry was looked for, except any that an order of spins or orbitals brings, so the crystal may be unstable against one.", "The hull is built from a list of measured and predicted phases of these elements, in the same method. Most of those were relaxed by a learned potential and then loosely by DFT, which in a few left the potential's cell as it was.", "In our tests the cohesive energies of 22 transition metals missed by 0.4 eV per atom on average, and a compound carries its elements' errors in proportion.", "The states at the Fermi level are averaged over about 0.1 eV.", "A label such as Sc1 counts that element's sites, in the structure's order.", "Our list of phases has no other structure of this formula, so none was compared."], "structure": {"cell": {"a": 4.741, "c": 23.154}, "sites": [["Sc", "6c", 0, 0, 0.1318], ["Sc", "6c", 0, 0, 0.385], ["Mg", "3a", 0, 0, 0], ["Ru", "3b", 0, 0, 0.5], ["Ga", "6c", 0, 0, 0.2574]], "relaxed_in": "r²SCAN", "before_relaxation": {"source": "a calculated one from the Alexandria database", "space_group": "R-3m", "cell": {"a": 4.757, "c": 23.277}, "sites": [["Sc", "6c", 0, 0, 0.1316], ["Sc", "6c", 0, 0, 0.3848], ["Mg", "3a", 0, 0, 0], ["Ru", "3b", 0, 0, 0.5], ["Ga", "6c", 0, 0, 0.2572]]}}, "values": {"formation_energy_eV_per_atom": -0.538, "energy_above_hull_meV_per_atom": 38, "cohesive_energy_eV_per_atom": 4.26, "band_gap_eV": 0.0, "states_at_fermi_level_per_eV_per_atom": 0.45, "unenhanced_sommerfeld_coefficient_mJ_per_K2_per_mol_of_atoms": 1.07, "density_g_per_cm3": 4.91, "volume_Å3_per_atom": 18.78, "magnetic_order": "none", "dimensions_of_bonding": 3, "is_polar": false, "nearest_neighbours_Å": {"Sc–Ru": 2.66, "Sc–Ga": 2.79, "Sc–Mg": 2.99}, "neighbours": {"Sc1": "3 Ru at 2.85 Å, 4 Ga (1 at 2.91 and 3 at 3.03 Å), 1 Mg at 3.05 Å and 6 Sc (3 at 3.18 and 3 at 3.31 Å)", "Sc2": "1 Ru at 2.66 Å, 4 Ga (3 at 2.79 and 1 at 2.95 Å), 3 Mg at 2.99 Å and 6 Sc (3 at 3.31 and 3 at 3.64 Å)", "Mg": "8 Sc (6 at 2.99 and 2 at 3.05 Å) and 6 Ga at 3.25 Å", "Ru": "8 Sc (2 at 2.66 and 6 at 2.85 Å) [cube]", "Ga": "8 Sc at 2.79 to 3.03 Å and 3 Mg at 3.25 Å"}, "shortest_distances_of_other_pairs_Å": {"Ru–Ga": 3.45}, "lowest_mixture_of_other_formulas": [{"formula": "Sc3Ga2", "space_group": "I4/mcm", "share_of_atoms": 0.375, "formation_energy_eV_per_atom": -0.643, "structure_is_from": "the Materials Project"}, {"formula": "Sc2RuGa", "space_group": "P4/mmm", "share_of_atoms": 0.3, "formation_energy_eV_per_atom": -0.706, "structure_is_by_analogy": true}, {"formula": "Sc2Mg2Ru", "space_group": "I4/mmm", "share_of_atoms": 0.25, "formation_energy_eV_per_atom": -0.347, "structure_is_from": "Alexandria"}, {"formula": "ScMgGa", "space_group": "P6_3/mmc", "share_of_atoms": 0.075, "formation_energy_eV_per_atom": -0.482, "structure_is_from": "OQMD"}], "energy_above_that_mixture_meV_per_atom": 38}, "notes_on_the_results": {"notes": ["The formation energy is relative to hcp Sc (ferromagnetic in r²SCAN, unlike the real metal; the moments lower that metal by about 40 meV per Sc atom), hcp Mg, hcp Ru and α-Ga.", "No lower state came from starting with parallel spins."]}, "run_times": {"relaxation_and_ground_state": ["The learned potential PET-MAD, first guess at the structure, which DFT may not use (8 atoms): 13 s on 4 vCPUs (Intel Xeon).", "r²SCAN single point, 5 runs (8 atoms): from 10 s (64 k-points, spin-polarised) to 15 s (256 k-points, spin-polarised, light settings) on 4 vCPUs, summing to 62 s.", "r²SCAN relaxation (8 atoms, 256 k-points, 4 steps): 14 s on 4 vCPUs (Intel Xeon).", "r²SCAN single point with band energies (8 atoms, 338 k-points, bands at 154 k-points): 8 s on 16 vCPUs (AMD EPYC).", "Together these used 8.1 vCPU-minutes."]}}